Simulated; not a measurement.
{"material": "amorphous Hf₈₉Si₆Ta₅ oxide", "nominal_atomic_percent": {"Hf": 29.42, "O": 66.94, "Si": 1.98, "Ta": 1.65}, "how_its_cells_were_made": "The learned potential PET-MAD-S 1.6 cooled 6 melts of about 100 atoms (starting temperature 4300 to 4400 K) at 94 to 290 K/ps, with its pressure corrected to DFT's, to 45% of their starting temperature, and then to 300 K in a few ps. VASP, in r²SCAN+rVV10 without spin, then relaxed each glass's atoms and volume at 0 K. Springs kept the hot anions from pairing. So fast a quench leaves more disorder than a real glass has, and the composition may really crystallise or unmix.", "cell": "Number 2 of 6. One cell's values scatter about the glass's.", "atoms_in_the_cell": {"Hf": 29, "O": 67, "Si": 2, "Ta": 2}, "structure": {"method": "A learned potential's quench, last relaxed in r²SCAN+rVV10 by our DFT code.", "cubic_cell_side_angstrom": 10.641, "positions_angstrom": {"Hf": [[2.01, 2.14, 0.36], [8.39, 2.19, 0.19], [6.96, 6.12, 3.83], [7.57, 0.62, 2.87], [7.55, 8.7, 0.43], [3.43, 4.28, 6.53], [1.54, 2.69, 4.35], [9.45, 8.06, 3.08], [4.15, 7.82, 6.68], [8.42, 1.14, 6.36], [6.03, 2.72, 8.08], [3.22, 5.62, 9.52], [6.31, 5.94, 7.73], [0.3, 6.21, 8.09], [4.04, 6.4, 2.07], [6.3, 9.73, 8.25], [4.97, 0.82, 0.12], [1.11, 4.99, 1.6], [2.88, 0.36, 8.24], [8.59, 7.62, 6.47], [10.56, 2.61, 8.39], [8.33, 5.37, 10.16], [1.21, 6.5, 4.6], [10.44, 10.53, 1.24], [9.14, 4.21, 5.87], [0.84, 7.81, 0.12], [9.98, 9.82, 8.32], [1.53, 9.86, 5.3], [5.55, 3.67, 1.42]], "O": [[4.59, 1.31, 8.64], [1.77, 2.01, 8.86], [5.0, 8.73, 5.15], [6.57, 7.97, 7.22], [2.54, 5.76, 3.12], [5.63, 0.39, 4.11], [8.88, 2.22, 2.25], [0.86, 0.85, 4.52], [10.36, 4.39, 7.52], [6.31, 1.74, 1.66], [2.35, 6.51, 0.7], [2.93, 9.78, 3.74], [5.46, 7.33, 3.18], [4.21, 0.01, 1.87], [1.31, 9.0, 1.73], [4.02, 2.6, 0.57], [6.8, 4.49, 8.96], [1.76, 4.17, 10.46], [2.16, 5.23, 7.78], [7.38, 4.02, 0.79], [0.4, 9.67, 10.0], [6.69, 9.42, 2.31], [5.15, 2.89, 6.08], [10.57, 1.67, 0.17], [3.51, 2.23, 3.75], [9.25, 3.55, 9.63], [8.51, 6.25, 8.14], [4.57, 5.24, 0.47], [8.39, 0.19, 0.73], [7.45, 5.72, 5.9], [9.26, 1.06, 8.45], [9.57, 8.46, 0.99], [1.1, 10.32, 7.29], [10.13, 6.13, 5.76], [3.39, 0.06, 6.1], [10.34, 8.0, 7.5], [3.0, 0.24, 10.27], [1.7, 0.65, 1.82], [7.98, 1.5, 4.55], [8.75, 9.75, 6.56], [8.06, 7.81, 4.55], [6.7, 1.82, 9.78], [2.66, 2.42, 6.12], [9.37, 10.12, 2.98], [10.13, 2.32, 6.35], [1.59, 3.22, 2.27], [4.39, 4.08, 8.33], [8.01, 6.79, 2.28], [4.28, 9.34, 8.03], [10.3, 3.66, 4.08], [10.32, 6.23, 10.11], [7.74, 3.09, 6.9], [4.59, 6.75, 8.56], [7.09, 6.94, 10.35], [9.77, 4.51, 1.57], [3.73, 8.42, 1.93], [6.57, 0.74, 7.17], [1.85, 4.65, 5.24], [1.82, 7.3, 9.06], [2.37, 7.71, 5.81], [8.17, 9.19, 9.14], [0.25, 8.45, 4.58], [5.39, 4.88, 2.96], [4.76, 5.88, 6.16], [8.04, 4.36, 3.78], [0.2, 6.56, 2.8], [5.92, 9.72, 10.24]], "Si": [[9.21, 3.7, 2.85], [2.69, 9.93, 2.08]], "Ta": [[4.99, 9.24, 3.33], [4.35, 1.43, 5.17]]}}, "density": {"method": "The volume that VASP's r²SCAN+rVV10 gave after the learned potential's quench.", "known_error": "It was 4% from the measured density (root mean square) in 45 oxide glasses and dense films.", "g_per_cm3": 9.19}, "thermal_conductivity": {"method": "Calculated by the harmonic theory of Allen and Feldman, in r²SCAN+rVV10 without spin, by our plane-wave PAW DFT code. That relaxed the cell's atoms again at its volume, to 0.003 eV/Å, and found its force constants by perturbation theory, at 500 eV and Γ. They were interpolated to 4×4×4 wavevectors, with the long-ranged forces of the Born charges. A mode's diffusivity sums its couplings to the others by the heat flux, and we gave that sum's delta function a Gaussian's standard deviation of 1.2 meV, which is four spacings of the lower half of the modes. The modes have Bose–Einstein statistics, and the structure is frozen at every temperature. Anharmonicity, the long free paths of sound waves, any electrons' heat and a film's interfaces are left out.", "known_error": "It usually reads low, and it failed its check on films. For about 55 bulk oxide glasses at room temperature, it gave a median 0.8 of the measured value, and 0.65 to 1.1 for eight in ten. About a quarter of those were measured as diffusivities, which we multiplied by our own heat capacities. For 19 oxide and nitride films the median was 0.8 too, but that range was 0.5 to 1.6, and it predicted the changes between one laboratory's films no better than assuming none. In–Zn and In–Ga–Zn oxides read 0.45 to 0.75, and no oxide of Hf or Zr could be checked. Other temperatures are nearly unchecked, and the cold values can be much lower still, as Si₃N₄'s was at 100 K.", "at_300_k_w_per_m_k": 0.826, "along_x_y_and_z_at_300_k_w_per_m_k": [0.806, 0.896, 0.777], "by_temperature_w_per_m_k": {"100 K": 0.395, "150 K": 0.551, "200 K": 0.672, "250 K": 0.762, "300 K": 0.826, "400 K": 0.908, "500 K": 0.953, "600 K": 0.98}}, "dielectric_response": {"method": "Perturbation theory in r²SCAN+rVV10 by our DFT code, on a shifted 2×2×2 mesh, with the ions' part from the harmonic modes at Γ. One soft mode can dominate that part in a cell.", "known_error": "These weren't themselves checked against measurements. In 356 oxide cells both constants were a median 2% above those of a method in VASP, whose static constant erred by about 25% against measured oxides. That one was 1.6 to 1.8 times too high for five of nine films with much La or Zr, and only 0.4 to 0.6 of the four highest measured constants, those of Nb₂O₅, SrTa₂O₆, LaLuO₃ and a bismuth borate.", "electronic_dielectric_constant": 4.36, "static_dielectric_constant": 19.0, "mean_born_charges_e": {"Hf": 5.0, "O": -2.44, "Si": 3.78, "Ta": 5.54}}, "notes_on_the_results": {"remarks": ["1 of the 6 melts showed Bragg peaks at first, and ended amorphous only when cooled again, faster."]}, "run_times": ["r²SCAN+rVV10 relaxation, perturbation theory with a field and Allen–Feldman sums in our DFT code (100 atoms): 992 s on 16 vCPUs (AMD EPYC)."]}